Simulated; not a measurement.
{"formula": "Ba2YbOsO6", "space_group": "Fm-3m", "property": "effective masses", "method": {"name": "r²SCAN without spin–orbit coupling or phonons, as the bare bands' conductivity masses, averaged over each edge's carriers at 300 K", "program": "The DFT code and BoltzTraP2 26.3.1", "known_error": "Our tests don't cover masses that fail their checks, or that are from a gap under 0.1 eV."}, "notes": ["The remaining notes are on the crystal's structure and ground state.", "r²SCAN binds trivalent Yb too weakly, by about 0.6 eV for each Yb atom beyond its usual error, and divalent YbCl₂ by 0.4, in our tests against measurement. It also puts Yb's filled 4f levels too high, which narrows the gap of a compound of divalent Yb or closes it.", "The ground state's two gaps alone don't show whether spin–orbit coupling has inverted the bands.", "Beside the open 4f shell of trivalent Ce, Eu or Yb, the gap in r²SCAN usually opens at the 4f levels, and was 4 to 8 times too narrow in our tests on five oxides.", "The magnetic orders were compared without spin–orbit coupling, which is strong on Os, and can change which is lowest.", "r²SCAN can choose the wrong magnetic order, or give one to a crystal that really has none."], "caution": "Some of these results are doubtful; see the notes after them.", "structure": {"cell": {"a": 8.32}, "sites": [["Ba", "8c", 0.25, 0.25, 0.25], ["Yb", "4a", 0, 0, 0], ["Os", "4b", 0.5, 0.5, 0.5], ["O", "24e", 0.2642, 0, 0]], "relaxed_in": "r²SCAN", "starting_structure": "a calculated one from the Alexandria database"}, "values": {"electron_mass_mₑ": null, "hole_mass_mₑ": null}, "ground_state": {"method": "r²SCAN", "program": "dft", "energy_above_hull_meV_per_atom": 0, "magnetic_order": "antiferromagnetic", "kind_of_order_is_decided_in_this_method": false}, "notes_on_the_results": {"notes": ["Carrier masses, by BoltzTraP2 on the DFT code's bands in r²SCAN without spin–orbit coupling, whose gap is 0.07 eV. They are averaged over the carriers in all of a band edge's valleys at 300 K, with one relaxation time, and over magnetic domains. The figures in these notes are only a guide, and aren't given as values.", "Electrons: 10.0 mₑ in all directions. Their density-of-states mass, with all bands and valleys, is 9.02 mₑ. At the edge's own wavevector, the next band of its spin lies 1.21 eV higher. Among the states within 0.1 eV of the edge, that vertical distance falls to about 0.54 eV.", "Holes: 1.91 mₑ in all directions. Their density-of-states mass, with all bands and valleys, is 2.97 mₑ. At the edge's own wavevector, the next band of its spin lies 0.80 eV lower. Among the states within 0.1 eV of the edge, that vertical distance falls to about 0.27 eV.", "The magnetic cell is twice as large as the crystal's primitive cell. That folds the bands, so the next band can be the same one, brought from another wavevector.", "With a gap under 0.1 eV the masses are unsure, since a slight error in the levels could close it, or change a light mass greatly.", "The remaining notes are on the crystal's structure and ground state.", "The magnetic order is undecided, since the states that were compared may fill their orbitals differently.", "A distortion to a lower symmetry shifts atoms by up to 0.03 Å, which is averaged out in the structure that is given."]}, "run_times": {"this_property": ["r²SCAN single point with band energies, 5 runs (20 atoms, 294 k-points, spin-polarised): from 73 s (bands at 289 k-points) to 1.7 min (bands at 320 k-points) on 16 vCPUs (Intel Xeon), summing to 7.0 min.", "BoltzTraP2, band interpolation and Boltzmann transport (20 atoms, 8 bands, 574 irreducible k-points): 7 s on 4 vCPUs (AMD EPYC).", "Together these used 1.9 vCPU-hours."]}}